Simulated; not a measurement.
{"material": "amorphous Zr₀.₈La₀.₂O₁.₉ on 4H-SiC", "family": "amorphous insulators on GaN and silicon carbide", "design": {"channel": "4H-SiC", "host": "Zr", "guest": "La", "share": 0.2, "nitrogen": 0}, "what": "one cell of amorphous Zr₀.₈La₀.₂O₁.₉", "formula": "La6Zr24O57", "method": "Quenched from the melt with the learned potential PET-MAD, which also gave the vibrations, and relaxed with its cell in r²SCAN (our DFT code). The gap with vibrations is from one snapshot, so its difference from the gap at rest is noisy. A gap is at Γ. It passes over one filled level for every 20 anions, and up to as many empty ones that are spread over fewer than ten atoms. The optical permittivity is from r²SCAN in VASP.", "check_against_measurements": {"summary": "Barriers for holes were compared with 18 photoemission values from three groups, mostly of simple oxides on GaN. A change of insulator within one group's values was 0.63 eV off, against 1.03 eV for predicting no change, but among the metal oxides alone it was hardly better than predicting no change. Barriers for electrons failed the same check (1.6 eV off, no better than no change), and oxynitrides, the interface's own dipole and the other properties are unchecked.", "properties": {"barrier for holes": {"bar": "missed, with an error in a change of 0.63 eV, where 0.5 was allowed and predicting no change gives 1.03", "least_change_taken_as_resolved": "0.65 eV"}}, "failed": {"barrier for electrons": "an error in a change of 1.63 eV, against a bar of 0.50 and 1.60 for predicting no change"}}, "known_limit": "Against 12 measured cases on GaN and SiC, ten of this method's conduction edges were within about 0.8 eV, as often high as low. MgO's was about 3 eV too low, and that of an oxide of Al and Ti 1.5 eV too high. So a change in the barrier for electrons between insulators was no better than predicting none.", "caveats": ["By our own rule, a cell is partly crystallised if its cations' strongest Bragg peak is over half a perfect crystal's. Glassy ones have 0.15 to 0.4 of it, and some lie between.", "The hybrid's gaps of these glasses can miss those of real films by about 2 eV either way. Silica's is 9.9 eV against a measured 8.9 (Afanas'ev and Stesmans, 2000), and MgO's barriers on GaN are 2.3 eV for holes and 0.1 for electrons, against a measured 1.2 and 2.8 (Supardan and colleagues, 2019)."], "quench_ps": 14.1, "partly_crystallised": true, "density_g_cm3": 5.496, "optical_permittivity_zz": 4.438, "gap_ev": {"r2scan": 4.323, "hse06": 5.402, "dielectric_dependent_pbe0": 5.937, "dielectric_dependent_pbe0_with_vibrations": 5.764}, "cations": {"La": {"anions_around": 8.5, "median_bond_angstrom": 2.535}, "Zr": {"anions_around": 6.333, "median_bond_angstrom": 2.116}}, "largest_force_left_ev_angstrom": 0.05, "structure_from_learned_potential": {"lattice_angstrom": [[10.594, 0.0, 0.0], [0.0, 10.594, 0.0], [0.0, 0.0, 10.594]], "sites_fractional": [["Zr", 0.614, 0.3882, 0.6241], ["O", 0.6445, 0.4411, 0.234], ["Zr", 0.8188, 0.0949, 0.0484], ["Zr", 0.5272, 0.7402, 0.555], ["O", 0.7955, 0.2576, 0.6343], ["La", 0.491, 0.1004, 0.5171], ["Zr", 0.5096, 0.6746, 0.1361], ["O", 0.0419, 0.0679, 0.2293], ["O", 0.3331, 0.3351, 0.2604], ["La", 0.9973, 0.3479, 0.9351], ["Zr", 0.6451, 0.8307, 0.8399], ["O", 0.1578, 0.9067, 0.7122], ["Zr", 0.1443, 0.0437, 0.0581], ["O", 0.1617, 0.2501, 0.0893], ["O", 0.0753, 0.8695, 0.9489], ["O", 0.7792, 0.974, 0.8656], ["O", 0.5479, 0.5457, 0.5217], ["O", 0.8289, 0.505, 0.9955], ["O", 0.6739, 0.7156, 0.6934], ["Zr", 0.4612, 0.0399, 0.082], ["O", 0.5383, 0.8992, 0.185], ["La", 0.6233, 0.3824, 0.9896], ["O", 0.832, 0.2633, 0.3993], ["O", 0.4861, 0.8518, 0.7088], ["O", 0.8675, 0.9279, 0.3969], ["Zr", 0.1538, 0.0812, 0.6024], ["Zr", 0.1845, 0.7093, 0.029], ["O", 0.9874, 0.1052, 0.9634], ["O", 0.0359, 0.164, 0.4739], ["O", 0.5766, 0.298, 0.4515], ["O", 0.3117, 0.0647, 0.2033], ["Zr", 0.9698, 0.8869, 0.7922], ["O", 0.2747, 0.7366, 0.8642], ["O", 0.1607, 0.2447, 0.7311], ["Zr", 0.1751, 0.2086, 0.3072], ["Zr", 0.6792, 0.8846, 0.3193], ["O", 0.6957, 0.0217, 0.6014], ["Zr", 0.9867, 0.8825, 0.2538], ["O", 0.8222, 0.9144, 0.1459], ["O", 0.9764, 0.7369, 0.6699], ["O", 0.559, 0.2169, 0.7345], ["O", 0.1312, 0.561, 0.4957], ["O", 0.4061, 0.3819, 0.6454], ["O", 0.883, 0.5323, 0.3436], ["O", 0.0671, 0.754, 0.3773], ["Zr", 0.3351, 0.9051, 0.8124], ["La", 0.9718, 0.3841, 0.5368], ["O", 0.3416, 0.0745, 0.6903], ["Zr", 0.7017, 0.5665, 0.3766], ["O", 0.6021, 0.1645, 0.1062], ["O", 0.4524, 0.513, 0.063], ["O", 0.2783, 0.1783, 0.4661], ["O", 0.6682, 0.4706, 0.7905], ["O", 0.3895, 0.3056, 0.9477], ["O", 0.6941, 0.745, 0.4494], ["O", 0.4754, 0.6576, 0.3215], ["Zr", 0.2888, 0.4072, 0.0901], ["O", 0.1854, 0.9314, 0.4768], ["O", 0.7067, 0.6963, 0.2154], ["La", 0.3203, 0.8435, 0.3143], ["O", 0.8459, 0.7429, 0.8759], ["O", 0.6306, 0.7074, 0.9816], ["O", 0.3006, 0.0427, 0.9486], ["Zr", 0.3461, 0.2553, 0.7704], ["O", 0.8329, 0.2452, 0.1494], ["O", 0.9497, 0.0393, 0.668], ["O", 0.7773, 0.2323, 0.9105], ["O", 0.9595, 0.4625, 0.752], ["Zr", 0.821, 0.6765, 0.058], ["Zr", 0.1394, 0.7548, 0.5593], ["O", 0.5073, 0.8965, 0.4362], ["O", 0.1521, 0.5106, 0.9912], ["Zr", 0.0637, 0.5715, 0.3055], ["Zr", 0.8458, 0.0936, 0.4909], ["Zr", 0.6893, 0.2607, 0.2836], ["O", 0.329, 0.714, 0.5337], ["La", 0.3502, 0.4761, 0.4343], ["O", 0.2312, 0.5844, 0.2105], ["O", 0.0982, 0.3788, 0.3342], ["O", 0.9912, 0.6939, 0.1465], ["O", 0.3572, 0.773, 0.0918], ["Zr", 0.7296, 0.133, 0.7531], ["O", 0.5156, 0.9528, 0.9185], ["O", 0.1575, 0.8704, 0.1624], ["O", 0.6739, 0.0756, 0.3537], ["Zr", 0.8201, 0.586, 0.7431], ["O", 0.777, 0.5043, 0.565]]}, "structure_after_r2scan": {"lattice_angstrom": [[10.528, -0.007, -0.022], [-0.007, 10.474, 0.037], [-0.022, 0.037, 10.782]], "sites_fractional": [["Zr", 0.6173, 0.3887, 0.6228], ["O", 0.6408, 0.4407, 0.239], ["Zr", 0.8093, 0.0934, 0.0461], ["Zr", 0.5281, 0.7413, 0.556], ["O", 0.7964, 0.2572, 0.6317], ["La", 0.4872, 0.0999, 0.518], ["Zr", 0.5102, 0.6754, 0.138], ["O", 0.0484, 0.0677, 0.2344], ["O", 0.335, 0.3343, 0.2565], ["La", 0.992, 0.35, 0.9381], ["Zr", 0.6435, 0.8258, 0.8396], ["O", 0.1567, 0.9038, 0.7123], ["Zr", 0.1418, 0.0481, 0.0598], ["O", 0.1613, 0.2506, 0.089], ["O", 0.0719, 0.8688, 0.9466], ["O", 0.7787, 0.9708, 0.8628], ["O", 0.5519, 0.5473, 0.5202], ["O", 0.8275, 0.4985, 0.0112], ["O", 0.6771, 0.7207, 0.6892], ["Zr", 0.4589, 0.034, 0.082], ["O", 0.5397, 0.8966, 0.187], ["La", 0.6187, 0.3858, 0.9805], ["O", 0.8299, 0.2662, 0.399], ["O", 0.482, 0.8451, 0.7125], ["O", 0.8683, 0.928, 0.3954], ["Zr", 0.1516, 0.0813, 0.6055], ["Zr", 0.1841, 0.7109, 0.0302], ["O", 0.9829, 0.107, 0.9687], ["O", 0.0345, 0.1608, 0.4742], ["O", 0.5734, 0.2985, 0.4537], ["O", 0.3143, 0.0644, 0.2062], ["Zr", 0.9687, 0.8836, 0.792], ["O", 0.2728, 0.735, 0.8675], ["O", 0.1592, 0.248, 0.7234], ["Zr", 0.1798, 0.2074, 0.3093], ["Zr", 0.6793, 0.884, 0.32], ["O", 0.6943, 0.0196, 0.6024], ["Zr", 0.9866, 0.8837, 0.2536], ["O", 0.8211, 0.9172, 0.1469], ["O", 0.9755, 0.7348, 0.6669], ["O", 0.559, 0.2179, 0.7319], ["O", 0.13, 0.561, 0.4959], ["O", 0.4082, 0.3891, 0.6461], ["O", 0.8859, 0.5345, 0.3448], ["O", 0.0803, 0.7596, 0.3753], ["Zr", 0.3341, 0.9049, 0.8156], ["La", 0.9794, 0.3819, 0.5389], ["O", 0.3404, 0.0755, 0.6941], ["Zr", 0.7031, 0.5655, 0.3753], ["O", 0.6001, 0.1613, 0.104], ["O", 0.4514, 0.5142, 0.0624], ["O", 0.2788, 0.1902, 0.4702], ["O", 0.6734, 0.4736, 0.7855], ["O", 0.3847, 0.3103, 0.9418], ["O", 0.6951, 0.7444, 0.4478], ["O", 0.4731, 0.656, 0.3191], ["Zr", 0.2875, 0.4089, 0.0893], ["O", 0.1971, 0.9352, 0.4828], ["O", 0.7077, 0.6959, 0.2153], ["La", 0.3181, 0.8406, 0.3133], ["O", 0.846, 0.7359, 0.8742], ["O", 0.6307, 0.7046, 0.9834], ["O", 0.2983, 0.04, 0.9528], ["Zr", 0.346, 0.2606, 0.7666], ["O", 0.8311, 0.2393, 0.1508], ["O", 0.9486, 0.0391, 0.6695], ["O", 0.7712, 0.2312, 0.9085], ["O", 0.959, 0.4601, 0.7536], ["Zr", 0.8211, 0.6749, 0.0579], ["Zr", 0.1441, 0.7549, 0.5591], ["O", 0.5065, 0.8958, 0.436], ["O", 0.1476, 0.512, 0.9943], ["Zr", 0.0659, 0.5728, 0.3069], ["Zr", 0.8424, 0.0943, 0.4905], ["Zr", 0.6894, 0.2597, 0.2814], ["O", 0.3311, 0.7096, 0.5342], ["La", 0.3544, 0.4694, 0.4342], ["O", 0.2299, 0.5868, 0.2061], ["O", 0.103, 0.3799, 0.3357], ["O", 0.9886, 0.6953, 0.1511], ["O", 0.3594, 0.7782, 0.0903], ["Zr", 0.7308, 0.132, 0.7502], ["O", 0.5163, 0.9505, 0.9188], ["O", 0.1554, 0.8714, 0.1576], ["O", 0.6723, 0.0762, 0.358], ["Zr", 0.8272, 0.5913, 0.7293], ["O", 0.7815, 0.5048, 0.5615]]}, "run_times": ["r²SCAN and HSE06 on the channel's crystal in our DFT code (8 atoms): 8 s on 16 vCPUs (Intel Xeon).", "melt, quench and vibrations of the glass with PET-MAD, 6 runs (87 atoms): 1,608 to 2,473 s each on 4 vCPUs (AMD EPYC).", "r²SCAN relaxation of the glass in our DFT code, 6 runs (87 atoms): 138 to 310 s each on 16 vCPUs (AMD EPYC, Intel Xeon).", "levels of the glass in our DFT code, once with HSE06 and twice with dielectric-dependent PBE0, 6 runs (87 atoms): 218 to 367 s each on 16 vCPUs (AMD EPYC, Intel Xeon).", "melt and quench of the insulator on the channel with PET-MAD, 10 runs (267 atoms): 582 to 2,076 s each on 16 vCPUs (AMD EPYC, Intel Xeon).", "r²SCAN relaxation of the stack in our DFT code, 10 runs (363 atoms): 183 to 547 s each on 16 vCPUs (Intel Xeon)."]}